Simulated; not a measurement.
{"formula": "Sr2Pd4GaAs3", "space_group": "P-4m2", "property": "Bader charges", "method": {"name": "r²SCAN, with Bader's analysis of the density", "program": "our DFT code", "known_error": "In our tests on over 100 crystals, our DFT code's and VASP's mean charges of an element differed by 0.01 e in the median, and by about 0.3 e at most, in perchlorates, where our DFT code's match a calculation with all the electrons."}, "notes": ["Sites are numbered by element in the order of the structure's list, and are given only where an element's atoms differ by 0.05 e or more.", "A Bader charge is not an oxidation state: in a salt it's usually smaller, and in an alloy it also counts how the atoms share the space.", "Our own script averages the atoms' charges, and gives any maximum of the density on a bond between two like atoms of a non-metal or metalloid to those atoms.", "Electrons between the atoms, as in an electride, count as an atom's unless the density has a maximum there."], "values": {"mean_charges_e": {"Sr": 1.42, "Pd": -0.48, "Ga": 0.32, "As": -0.41}, "charges_of_unlike_sites_e": {"Pd1": -0.3, "Pd2": -0.31, "Pd3": -0.66, "As1": -0.36, "As2": -0.43}, "mean_basin_volumes_Å3": {"Sr": 18.1, "Pd": 20.4, "Ga": 16.6, "As": 21.1}}, "structure": {"cell": {"a": 4.374, "c": 10.352}, "sites": [["Sr", "2g", 0, 0.5, 0.2467], ["Pd", "1a", 0, 0, 0], ["Pd", "1b", 0.5, 0.5, 0], ["Pd", "2g", 0, 0.5, 0.6262], ["Ga", "1c", 0.5, 0.5, 0.5], ["As", "1d", 0, 0, 0.5], ["As", "2g", 0, 0.5, 0.8692]], "relaxed_in": "r²SCAN", "starting_structure": "a calculated one from the Alexandria database"}, "ground_state": {"method": "r²SCAN", "program": "our DFT code", "energy_above_hull_meV_per_atom": 66, "magnetic_order": "none"}, "run_times": {"this_property": ["Our DFT code, r²SCAN single point with Bader charges (10 atoms, 432 k-points): 36 s on 4 vCPUs (AMD EPYC)."]}}